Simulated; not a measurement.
{"property": "binding of a point defect to a dislocation", "host": "CdTe", "host_structure": "zinc-blende", "dislocation": "Frank partial of interstitial type", "burgers_vector": "1/3⟨111⟩, 3.79 Å long", "line": "⟨110⟩", "fault_plane": "{111}", "core": "Cd core", "form": "a bonding that the learned potential proposed", "defect": "Fe in place of Cd", "series": ["Substitutes for Cd, and its vacancy, at the Frank partial of interstitial type (Cd core) in CdTe, by defect", "Fe in place of Cd at the dislocations of CdTe, by dislocation"], "definition": "The defect's energy in the perfect crystal less that at its best place found at the core, each over the same cell without it, so that a positive value means attraction. The defect is defined by the atoms added and removed, and may take any shape. The main value has the Fermi level 65% of the way up each method's own gap, which is about as near to the middle as the clean cores stay neutral in HSE06, and on each side the charge that HSE06 makes stable there, among those found. The cores' own bands keep their filling.", "cell": "A periodic cell of 624 atoms, 18.5 Å long along the line, has two straight dislocations of opposite sign, joined by a ribbon of extrinsic stacking fault. Each lies 24 Å from the nearest other, and the cell was strained to cancel its mean stress, except along the line. The two cores are chemically unlike, and can carry opposite charges, which shifts each one's electrostatic potential. One dislocation takes the defect.", "method": "Plane-wave PAW DFT in our DFT code, at 0 K, with no vibrations or spin–orbit coupling. Every run has a cutoff of 330 eV (the middle of its fade, and below the program's default for many elements), with our DFT code's larger frozen core for Cd and Te, and Gaussian smearing of 0.01 eV. r²SCAN relaxed the structures, at its own lattice. The values in HSE06 and a dielectric-dependent r²SCAN hybrid (13.3% exact exchange, which is 1/ε∞ in r²SCAN) are single points on those. Each supercell's energy follows our DFT code's search for lower electronic states, magnetic ones included. The exceptions are these runs, which lacked the memory for it, and began from r²SCAN's moments, or had no spin where it had none: HSE06 at the core, at the charge +3, +2, +1 and 0; HSE06 in the perfect crystal, at the charge 0; the dielectric-dependent r²SCAN hybrid at the core, at the charge 0. Of those, each open shell was also run with its total moment 2 μB higher, and where possible lower, and takes the lowest energy. The reference is a perfect supercell of 576 atoms with the same length along the line. Forces are under 0.02 eV/Å, at the k-point (¼, ¼, ¼). Charged cells have Kumagai and Oba's correction, with r²SCAN's static permittivity (a mean of 10.7), and the two cells are aligned by the potential at the atoms farthest from the cores. A charge counts only where our own test finds its carriers bound to the defect, and not spread through the cell or along a core. A carrier that only a hybrid's own relaxation would trap is missed.", "search": "At the core the learned potential PET-OMat made 64 relaxations, from unlike sites and from random leaps. At each charge of the main search another learned potential relaxed 44 starts. DFT relaxed 31 structures: the lowest of those and some sites picked for their strain or bonding, and at other charges its own lowest and some with a bond opened. The perfect crystal was searched likewise, with 5 in DFT.", "known_errors": "This kind of calculation missed its small check against measurements. In Si, r²SCAN binds neutral O 44% and neutral B 90% more strongly than measured, and neutral Au 53% more weakly, though measurements average over sites. A weaker check of sites, mostly against images of nitride alloys, passed with 9 of 10: in eight cases in GaN, AlN and diamond (four from one experiment) r²SCAN puts the solute on the observed side of the core, as its size alone would, and in GaN it picks the dislocation that gathers more Al, but not the one that gathers more Mg. Binding energies in other hosts, and the charge levels, are unchecked. In 15 repeats, a cell with 1.8 times the atoms changed r²SCAN's binding by 0.025 eV (3%) on average, and by up to 0.08 eV (20%) for a charged dopant in GaAs. In 5, a longer line changed it by 0.016 eV (1%) on average. In 29 random cases, two searches from different seeds, one twice as wide and neither with exchanges of atoms, gave main values within 0.05 eV in 25. For a vacancy and an interstitial in SiC they differed by 0.6 and 0.7 eV (19 and 66%). In 6 cases the energy at some charge differed by over 0.1 eV, so the other charges and the levels are less sure. On 67 bindings in 14 semiconductors, r²SCAN in VASP differed by 0.024 eV (2%) on average, and at most by 0.18 eV (43%), for Cu in InP. That leaves out five in which VASP ended in another spin state, and those in which it gave no value. In 58 tests of r²SCAN, PBEsol and RPBE on small cells, these settings gave forces within 0.5% of those at 600 eV with the default cores.", "charge": {"at_the_core": 0, "in_the_perfect_crystal": 0}, "binding_energy_eV": {"r²SCAN": 0.21, "HSE06": 0.17, "dielectric-dependent r²SCAN hybrid": 0.18}, "agreement": "All find attraction. They span 0.04 eV, or 21% of their mean size.", "by_charge": {"+3": {"r²SCAN at the core": "4 Te at 2.57–2.61 Å, 5.0 μB, but not stable while the clean core is neutral, so the core itself may hold these carriers", "r²SCAN in the perfect crystal": "not calculated"}, "+2": {"r²SCAN at the core": "4 Te + 3 Cd at 2.74–3.13 Å, 4.0 μB, but not stable while the clean core is neutral, so the core itself may hold these carriers", "r²SCAN in the perfect crystal": "leaves holes in a band"}, "+1": {"r²SCAN at the core": "3 Cd + 4 Te at 2.67–3.03 Å, 3.0 μB, but not stable while the clean core is neutral, so the core itself may hold these carriers", "r²SCAN in the perfect crystal": "4 Te at 2.63–2.64 Å, 5.0 μB"}, "0": {"r²SCAN at the core": "4 Te at 2.62–2.65 Å, 4.0 μB", "r²SCAN in the perfect crystal": "4 Te at 2.68 Å, 4.0 μB", "binding_eV": {"r²SCAN": 0.21, "HSE06": 0.17}}, "−1": {"r²SCAN at the core": "not calculated", "r²SCAN in the perfect crystal": "leaves electrons in a band"}, "−2": {"r²SCAN at the core": "changes the other dislocation's bonds, probably by passing carriers to it", "r²SCAN in the perfect crystal": "leaves electrons in a band"}}, "charge_levels": {"about": "Transitions between the charges that count, in eV above the perfect crystal's valence edge, so with no shallow, hydrogen-like ones. HSE06 has only the charges that r²SCAN makes stable, or nearly so, in or near its gap, at the core or in the crystal. The core's are given only within the window in which the clean core stays neutral, as judged by the clean array's bands and by opening or forming a bond to trap two carriers, with like trials of one.", "r²SCAN": {"crystal's_gap": 1.17, "in_the_perfect_crystal": {"+1/0": 0.22}, "window": [0.67, 1.15], "at_the_core": "none found", "binding_eV_with_the_Fermi_level_at_the_window's_ends": [0.21, 0.21]}, "HSE06": {"crystal's_gap": 1.52, "in_the_perfect_crystal": "none found", "window": [0.93, 1.49], "at_the_core": "none found", "binding_eV_with_the_Fermi_level_at_the_window's_ends": [0.17, 0.17]}}, "by_place": {"about": "r²SCAN's binding at each unlike place that it relaxed, with the charge 0 there and in the perfect crystal.", "columns": ["x from the core's middle (Å)", "y", "the clean site's volume (% over the crystal's)", "nearest atoms", "binding (eV)"], "rows": [[5.0, 1.4, -5.1, "4 Te at 2.62–2.65 Å", 0.21], [3.8, -2.2, -6.7, "4 Te at 2.62–2.64 Å", 0.21], [3.8, -2.2, -6.7, "4 Te at 2.62–2.64 Å", 0.2], [-11.4, -11.7, 0.2, "4 Te at 2.68 Å", 0.0, "between the dislocations"], [-1.9, -4.7, 5.4, "4 Te at 2.68–2.73 Å", -0.1], [1.1, -1.4, -4.8, "3 Cd + 4 Te at 2.69–3.04 Å, with 2 μB, for 4 in the crystal", -0.35], [-0.1, -1.4, -5.1, "2 Cd + 3 Te at 2.67–3.23 Å", -0.42], [3.2, 5.0, -3.9, "4 Te at 2.65–2.68 Å", -0.6], [3.3, 5.0, -4.0, "4 Te at 2.65–2.68 Å", -0.61], [3.2, 4.9, -4.0, "4 Te at 2.64–2.70 Å", -1.75]]}, "structures_in_r²SCAN": {"about": "Of the main states. Atoms are given in Å from the guest, with z along the line, and at the core y normal to {111}. The crystal's nearest neighbours are 2.84 Å apart. A Löwdin charge depends on its basis, and suits only a comparison of the two places.", "clean_core": {"period_ang": 4.64, "in_9.27_ang_of_line": {"rings_of_3_4_5_or_7_atoms": {"5": 2, "7": 4}, "atoms_without_their_four_usual_neighbours": {"Cd bonded to 1 Cd and 2 Te": 4}}, "shortest_and_longest_bonds_ang": {"Cd–Te": [2.79, 2.97], "Cd–Cd": [2.66, 2.66]}, "least_and_greatest_bond_angle_deg": [76, 154]}, "at_the_core": {"ang_from_the_core's_middle": 5.2, "side": "the extra half-plane's (compressed)", "clean_site's_Voronoi_volume_percent_over_the_crystal's": -5.1, "clean_site's_neighbours": {"Te": 4}, "electron's_potential_energy_at_the_clean_site_over_the_far_atoms'_eV": 0.21, "nearest_atoms": "4 Te at 2.62–2.65 Å", "ang_off_its_site": 0.06, "host_atoms_that_moved_over_0.3_bonds": 0, "Lowdin_charge_e": 0.88, "moment_added_to_the_cell_muB": 4.0, "guest's_Hirshfeld_moment_muB": 3.41, "atoms": ["Fe 0.00 0.00 0.00", "Te -1.19 -0.81 2.18", "Te -1.17 -0.82 -2.20", "Te 2.50 -0.84 -0.06", "Te -0.26 2.64 -0.01", "Cd -3.85 -0.29 1.15", "Cd -1.17 -3.61 2.11", "Cd 3.85 0.11 2.22", "Cd 2.30 3.82 -0.02", "Cd -1.69 3.47 2.26", "Cd 3.81 0.11 -2.36", "Cd -1.67 3.48 -2.31", "Cd -1.14 -3.62 -2.46", "Cd 2.72 -3.64 -0.06", "Cd 0.00 0.02 -4.61", "Cd -0.01 0.00 4.62", "Cd -3.84 -0.32 -3.24", "Te -2.64 -4.31 -0.18"]}, "in_the_perfect_crystal": {"nearest_atoms": "4 Te at 2.68 Å", "ang_off_its_site": 0.01, "host_atoms_that_moved_over_0.3_bonds": 0, "Lowdin_charge_e": 0.92, "moment_added_to_the_cell_muB": 4.0, "guest's_Hirshfeld_moment_muB": 3.48, "relaxation_volume_from_the_cell's_pressure_ang3": -14.5, "atoms": ["Fe 0.00 0.00 0.00", "Te -0.02 2.68 0.00", "Te 1.27 -0.90 2.18", "Te -2.53 -0.88 0.00", "Te 1.27 -0.90 -2.18", "Cd -2.65 -3.73 0.00", "Cd 2.64 3.74 0.00", "Cd 3.97 0.00 -2.30", "Cd 1.32 -3.74 2.30", "Cd 3.97 0.00 2.30", "Cd 0.00 0.00 4.59", "Cd 1.32 -3.74 -2.30", "Cd 0.00 0.00 -4.59", "Cd -3.98 0.00 2.29", "Cd -1.33 3.75 2.29", "Cd -1.33 3.75 -2.29", "Cd -3.98 0.00 -2.29"]}}, "run_times": ["r²SCAN relaxation of the host alone in the dipole's cell, with a search for lower electronic states, in our DFT code (624 atoms): 90 s on one H100.", "a search of a defect's sites and shapes, with the learned potential PET-OMat, 2 runs (576 to 624 atoms): 97 to 265 s each on 16 vCPUs (AMD EPYC, AMD EPYC 9755).", "r²SCAN relaxation of the defect in the dipole's cell, with a search for lower electronic states, in our DFT code, 31 runs (624 atoms): 171 to 891 s each on one H100.", "relaxations with a learned potential, and not DFT, 10 runs (576 to 624 atoms): 3 to 14 s each on one shared H100.", "r²SCAN relaxation of the host after the guest has left, in the dipole's cell, with a search for lower electronic states, in our DFT code, 8 runs (624 atoms): 91 to 210 s each on one H100.", "HSE06 single point of the defect in the dipole's cell, with a search for lower electronic states, in our DFT code, which lacked memory, which ended unfinished, 4 runs: 2,058 to 3,843 s each on 32 vCPUs (AMD EPYC).", "HSE06 single point of the defect in the dipole's cell, with no search for lower electronic states, in our DFT code, 4 runs (624 atoms): 137 to 658 s each on one H100.", "HSE06 single point of the defect in the dipole's cell, at another total spin and with no search for lower electronic states, in our DFT code, 8 runs (624 atoms): 160 to 1,400 s each on one H100.", "HSE06 single point of the host alone in the dipole's cell, with a search for lower electronic states, in our DFT code (624 atoms): 216 s on one H100.", "r²SCAN relaxation of carriers that the clean core traps, in the dipole's cell, with a search for lower electronic states, in our DFT code, 7 runs (624 atoms): 167 to 563 s each on one H100.", "HSE06 single point of carriers that the clean core traps, in the dipole's cell, with a search for lower electronic states, in our DFT code, 2 runs (624 atoms): 215 to 216 s each on one H100.", "dielectric-dependent r²SCAN hybrid single point of the defect in the dipole's cell, with a search for lower electronic states, in our DFT code, which lacked memory, which ended unfinished: 3,670 s on 32 vCPUs (AMD EPYC).", "dielectric-dependent r²SCAN hybrid single point of the defect in the dipole's cell, with no search for lower electronic states, in our DFT code (624 atoms): 527 s on one H100.", "dielectric-dependent r²SCAN hybrid single point of the defect in the dipole's cell, at another total spin and with no search for lower electronic states, in our DFT code, 2 runs (624 atoms): 231 to 836 s each on one H100.", "dielectric-dependent r²SCAN hybrid single point of the host alone in the dipole's cell, with a search for lower electronic states, in our DFT code (624 atoms): 301 s on one H100.", "r²SCAN relaxation of the host alone in the perfect supercell, with a search for lower electronic states, in our DFT code (576 atoms): 61 s on one H100.", "r²SCAN relaxation of the defect in the perfect supercell, with a search for lower electronic states, in our DFT code, 5 runs (576 atoms): 124 to 385 s each on one H100.", "HSE06 single point of the defect in the perfect supercell, with a search for lower electronic states, in our DFT code (576 atoms): 1,425 s on one H100.", "HSE06 single point of the host alone in the perfect supercell, with a search for lower electronic states, in our DFT code (576 atoms): 135 s on one H200.", "HSE06 single point of the defect in the perfect supercell, with a search for lower electronic states, in our DFT code, which lacked memory, which ended unfinished: 2,998 s on 32 vCPUs (AMD EPYC).", "HSE06 single point of the defect in the perfect supercell, with no search for lower electronic states, in our DFT code (576 atoms): 413 s on one H100.", "HSE06 single point of the defect in the perfect supercell, at another total spin and with no search for lower electronic states, in our DFT code, 2 runs (576 atoms): 106 to 649 s each on one H100.", "dielectric-dependent r²SCAN hybrid single point of the defect in the perfect supercell, with a search for lower electronic states, in our DFT code (576 atoms): 1,465 s on one H100.", "dielectric-dependent r²SCAN hybrid single point of the host alone in the perfect supercell, with a search for lower electronic states, in our DFT code (576 atoms): 201 s on one H200."]}